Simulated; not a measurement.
{"formula": "BaOsO3", "space_group": "Pm-3m", "property": "magnetic ordering temperature, exchange couplings and magnons", "method": {"name": "r²SCAN linear response, with a classical Monte Carlo", "program": "The DFT code and UppASD 6.0.2"}, "notes": ["These values belong to the calculated collinear order, which may well not be the real one, and another order would have others.", "The spins are turned slightly, with all the electrons free to relax, and the energy is mapped on E = −Σ J e·e over pairs of unit vectors, so a positive J favours parallel spins.", "The model leaves out anisotropy, which can hold a collinear order against a small gain.", "The Curie–Weiss temperature is much rougher than an ordering temperature, and can have the wrong sign where couplings compete.", "A coupling's neighbours are the number of such pairs that an atom of its first site has, on average.", "The values leave out spin–orbit coupling.", "The remaining notes are on the crystal's structure and ground state.", "A real form can lie above another if it is made at high pressure or temperature. DFT can also misrank two forms, as r²SCAN puts rutile above anatase, and hcp Co above bcc.", "Without a U, r²SCAN can turn an insulating oxide or halide with moments into a metal.", "The magnetic orders were compared without spin–orbit coupling, which is strong on Os, and can change which is lowest.", "r²SCAN can give a metal moments that are too large, or that the real one lacks, and can choose the wrong order."], "caution": "Some of these results are doubtful; see the notes after them.", "structure": {"cell": {"a": 4.027}, "sites": [["Ba", "1a", 0, 0, 0], ["Os", "1b", 0.5, 0.5, 0.5], ["O", "3c", 0, 0.5, 0.5]], "relaxed_in": "r²SCAN", "starting_structure": "a calculated one from the Materials Project"}, "values": {"neel_temperature_K": null, "mean_field_temperature_K": null, "curie_weiss_temperature_K": 127, "model_keeps_the_order": false, "magnon_bandwidth_meV": null, "mean_spins_with_what_they_induce_μB": {"Os": 1.78}, "chief_couplings": [{"pair": "Os–Os", "distance_Å": 4.03, "neighbours": 1, "spins": "parallel", "J_meV": 54.8}, {"pair": "Os–Os", "distance_Å": 4.03, "neighbours": 4, "spins": "parallel", "J_meV": 21.9}, {"pair": "Os–Os", "distance_Å": 4.03, "neighbours": 1, "spins": "opposed", "J_meV": -14.6}, {"pair": "Os–Os", "distance_Å": 5.7, "neighbours": 4, "spins": "parallel", "J_meV": -16.0}, {"pair": "Os–Os", "distance_Å": 5.7, "neighbours": 4, "spins": "parallel", "J_meV": -9.9}, {"pair": "Os–Os", "distance_Å": 5.7, "neighbours": 4, "spins": "opposed", "J_meV": 0.9}, {"pair": "Os–Os", "distance_Å": 6.98, "neighbours": 4, "spins": "parallel", "J_meV": 4.9}, {"pair": "Os–Os", "distance_Å": 6.98, "neighbours": 4, "spins": "opposed", "J_meV": -0.2}, {"pair": "Os–Os", "distance_Å": 8.05, "neighbours": 2, "spins": "opposed", "J_meV": -11.9}, {"pair": "Os–Os", "distance_Å": 8.05, "neighbours": 4, "spins": "parallel", "J_meV": -2.6}, {"pair": "Os–Os", "distance_Å": 9.01, "neighbours": 20, "spins": "40% opposed", "J_meV": 2.3}, {"pair": "Os–Os", "distance_Å": 9.01, "neighbours": 4, "spins": "opposed", "J_meV": -0.1}, {"pair": "Os–Os", "distance_Å": 12.08, "neighbours": 30, "spins": "70% opposed", "J_meV": {"from": -4.5, "to": 0.6}}, {"pair": "Os–Os", "distance_Å": 12.74, "neighbours": 24, "spins": "33% opposed", "J_meV": {"from": -0.9, "to": 2.0}}]}, "measured": ["Measurements find no magnetic order, down to 2 K, by magnetic susceptibility (Shi et al., Journal of the American Chemical Society, 2013)."], "ground_state": {"method": "r²SCAN", "program": "dft", "energy_above_hull_meV_per_atom": 96, "magnetic_order": "antiferromagnetic"}, "notes_on_the_results": {"notes": ["An oxide or a halide without a gap is often a false metal, whose couplings can be far from the real crystal's.", "In this calculation it is a metal. The moment on O (0.25 μB) counts as induced, and not as a spin. Induced moments are by Hirshfeld's partitioning.", "All of one atom's couplings add up to: Os +92.1 meV. In such a sum each counts as positive where it favours this order. The model fades them out between 12 and 24 Å, and each sum is of the faded ones, though the chief couplings are given whole. Couplings that aren't listed change these sums markedly. Pairs that the crystal's symmetry relates have different couplings in this order, which no Heisenberg model on a rigid lattice would give. One cause may be that the order strains the cell, so that the pairs' lengths differ from those listed by up to 0.13 Å. The couplings are therefore averaged, and then add up to: Os +36.5 meV. In the model, parallel spins lie 1.9 meV per spin above this order, with the structure held.", "Cooled in UppASD, the model ends in a spiral or canted state, 11 meV per spin below this order. That gain is 37.9% of the cooled state's energy. In that state the Os–Os pairs at 4.03 Å that are parallel in this order have a mean cosine of +0.50, and the Os–Os pairs at 5.70 Å that are parallel in this order have a mean cosine of +0.25. That is for the averaged couplings. With those that were calculated, a small turn lowers this order's energy markedly, so a canted state or another order may lie lower.", "In a classical Monte Carlo (UppASD) the cooled state orders at 87 K, against 227 K in mean field. Since that state isn't the collinear order that was calculated, neither of its temperatures is given as a value. Couplings from small turns may not hold so far from the calculated order, so they suggest only that turning some spins would lower it.", "The response is on a k-mesh of 432 points, with a smearing of 0.1 eV.", "A metal's distant couplings converge slowly. In our test on 142 metals of up to 16 atoms, by the force theorem, a k-mesh 1.5 times as fine, with the couplings faded out by 36 Å, changed the mean-field temperature by a median 1%. It changed those stiffnesses and magnon speeds that we would give as values by a median 3%, and one in ten by over 14%, and it reversed the order's stability against small turns in 9 of the metals.", "The remaining notes are on the crystal's structure and ground state.", "Another structure of this formula, one built by analogy with a form of BaRuO₃, in space group P6_3/mmc, lies 46 meV per atom below the crystal.", "In its magnetic order, a distortion strains the crystal by up to 1.2%, which is averaged out in the structure that is given.", "Spin–orbit coupling takes the ground state's density of states at the Fermi level from 0.20 to 0.41 per eV per atom.", "By the formula's charges, its Os has four 5d electrons, and in an octahedron spin–orbit coupling usually leaves such an ion with no moment (J = 0). So the real crystal may well have no moments on Os, and no order of them. In our tests K₂OsBr₆ and Ba₂YIrO₆ kept their moments even with the coupling, though both are really non-magnetic (Warzanowski et al., doi:10.1103/PhysRevB.108.125120, 2023; and Hammerath et al., arXiv:1707.06027, 2017)."]}, "run_times": {"this_property": ["r²SCAN single point (20 atoms, 64 k-points, spin-polarised, light settings): 16 s on 4 vCPUs (AMD EPYC).", "r²SCAN single point with exchange couplings (20 atoms, 432 k-points, spin-polarised): 5.9 min on 16 vCPUs (Intel Xeon).", "UppASD, classical Heisenberg Monte Carlo temperature scan with the model's ground state (4 spins and 1,792 couplings per cell, supercells of some thousands of spins): 18 min on 2 vCPUs (AMD EPYC).", "Together these used 2.2 vCPU-hours."]}}